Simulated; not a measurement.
{"formula": "Pb3P6O6N8", "space_group": "P-3", "property": "effective masses", "method": {"name": "r²SCAN without spin–orbit coupling or phonons, as the bare bands' conductivity masses, averaged over each edge's carriers at 300 K", "program": "The DFT code and BoltzTraP2 26.3.1", "known_error": "Without spin–orbit coupling, masses in compounds of Tl, Pb, Bi, Po or At can be far off, and in our tests on two lead chalcogenides were about four times the measured ones or more."}, "notes": ["A carrier's mass is the harmonic mean over directions.", "The distance to the next band is the least at one k-point, among the states within 0.1 eV of the edge.", "Spin–orbit coupling on its heavy atoms can change the masses markedly.", "Values are capped at 50 mₑ. A heavier mass is only rough, and the interpolation's noise can make it far too light.", "The remaining notes are on the crystal's structure and ground state.", "The gap in r²SCAN is typically 20 to 30% too narrow, by our tests.", "With spin–orbit coupling a gap in r²SCAN is usually too narrow, so it needn't be nearer the real one than the gap without."], "structure": {"cell": {"a": 7.348, "c": 6.094}, "sites": [["Pb", "1a", 0, 0, 0], ["Pb", "2d", "1/3", "2/3", 0.1154], ["P", "6g", 0.1779, 0.399, 0.6091], ["O", "6g", 0.0777, 0.365, 0.8368], ["N", "2d", "1/3", "2/3", 0.58], ["N", "6g", 0.0271, 0.3313, 0.398]], "relaxed_in": "r²SCAN", "starting_structure": "a guess, made by putting other elements into another crystal's structure, and relaxing or resizing it with learned potentials"}, "values": {"electron_mass_mₑ": 0.71, "electron_masses_by_direction_mₑ": {"in the ab plane": 0.78, "along c": 0.6}, "electron_density_of_states_mass_mₑ": 0.68, "effective_density_of_conduction_states_at_300_K_per_cm3": 1.4e+19, "conduction_bottom_at": "A", "distance_to_the_next_conduction_band_eV": 1.2, "hole_mass_mₑ": 1.4, "hole_masses_by_direction_mₑ": {"in the ab plane": 0.91, "along c": "over 50"}, "hole_density_of_states_mass_mₑ": 2.7, "effective_density_of_valence_states_at_300_K_per_cm3": 1.1e+20, "valence_top_at": "Γ", "distance_to_the_next_valence_band_eV": 0.51}, "ground_state": {"method": "r²SCAN", "program": "dft", "energy_above_hull_meV_per_atom": 0, "magnetic_order": "none"}, "notes_on_the_results": {"notes": ["Holes, whose edge lies at Γ: 0.91 mₑ in the ab plane and 120 along c, with a harmonic mean of 1.36. Their density-of-states mass, with all bands and valleys, is 2.70 mₑ. At the edge's own wavevector, the next band lies 0.53 eV lower. Among the states within 0.1 eV of the edge, that vertical distance falls to about 0.51 eV."]}, "run_times": {"this_property": ["r²SCAN single point with band energies, 5 runs (23 atoms, 36 k-points): from 9 s (bands at 44 k-points) to 25 s (bands at 259 k-points) on 16 vCPUs, summing to 87 s.", "BoltzTraP2, band interpolation and Boltzmann transport (23 atoms, 2 bands, 428 irreducible k-points): 5 s on 4 vCPUs (AMD EPYC).", "Together these used 24 vCPU-minutes."]}}